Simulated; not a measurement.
{"formula": "Ba2HTeO6", "space_group": "P1", "property": "refractive index and optical absorption", "method": {"name": "r²SCAN by independent particles, moved to HSE06's gap, without excitons, local fields, phonons or spin–orbit coupling", "program": "dft", "known_error": "We have no test on magnets, and in our tests on 54 other crystals with direct gaps over 1.2 eV, it missed the refractive index measured below the gap by 3% on average."}, "notes": ["The onsets share the error of HSE06's gap. We have no test on such magnets, and in our tests on 44 magnetic insulators of 3d metals HSE06 missed the measured gap by 0.7 eV on average.", "The remaining notes are on the crystal's structure and ground state.", "Where the moments lie on non-metals, the gap in r²SCAN can be far narrower than a hybrid functional's.", "r²SCAN can choose the wrong magnetic order, or give one to a crystal that really has none."], "caution": "Some of these results are doubtful; see the notes after them.", "structure": {"cell": {"a": 5.283, "b": 6, "c": 6.161, "alpha": 99.33, "beta": 112.47, "gamma": 114.76}, "sites": [["Ba", "1a", 0, 0, 0], ["Ba", "1a", 0.0141, 0.5616, 0.4461], ["H", "1a", 0.6858, 0.044, 0.4719], ["Te", "1a", 0.4912, 0.2756, 0.7136], ["O", "1a", 0.0384, 0.1051, 0.5118], ["O", "1a", 0.4445, 0.0167, 0.8615], ["O", "1a", 0.482, 0.0386, 0.4349], ["O", "1a", 0.5747, 0.5296, 1.0093], ["O", "1a", 0.5498, 0.5254, 0.5554], ["O", "1a", 0.9555, 0.4709, 0.945]], "relaxed_in": "r²SCAN", "starting_structure": "a calculated one from the Alexandria database"}, "values": {"refractive_index_at_long_wavelengths": 1.86, "electronic_permittivity": 3.47, "refractive_index_at_589_nm": 1.94, "refractive_index_at_589_nm_by_polarisation": {"at 30° from b": 1.82, "at 45° from c": 1.83, "at 5° from a": 2.14}, "birefringence_at_long_wavelengths": 0.227, "birefringence_at_589_nm": 0.326, "abbe_number": null, "onset_of_direct_absorption_at_1_per_μm_eV": 2.53, "onset_above_band_gap_eV": 0.12, "onset_of_direct_absorption_at_10_per_μm_eV": 3.35, "direct_absorption_at_589_nm_per_μm": 0, "efficiency_of_an_ideal_solar_cell_0.5_μm_thick_by_direct_absorption_percent": 9.4}, "ground_state": {"method": "r²SCAN", "program": "dft", "energy_above_hull_meV_per_atom": 90, "magnetic_order": "antiferromagnetic"}, "notes_on_the_results": {"notes": ["Every transition is moved up by 1.43 eV, which makes the least direct gap 2.51 eV, as in HSE06. The band gap in HSE06 is 2.42 eV, and without phonons nothing is absorbed between the two.", "The transition across r²SCAN's least direct gap is forbidden or nearly so: its Kane energy 2|p|²/m is under 0.01 eV. No transition at that point up to 3.0 eV higher has a mean Kane energy of 1 eV.", "The polarisations' onsets lie close together: their spread, from where one reaches 1 per μm to where all do, is 0.07 eV.", "Up to 10 eV, the mean ε₂, smoothed, has peaks of 2.7 at 3.8 eV and 1.2 at 7.2 eV.", "The mean index rises by 0.1279 from 656 to 486 nm, for an Abbe number of 7.3, which doesn't count, since the crystal absorbs at or near those wavelengths.", "Sunlight (AM1.5G) offers 7.3 mA/cm² above the band gap of 2.42 eV, of which a film 500 nm thick on a mirror, with no reflection at its front, absorbs 4.9. With only the radiative loss of a perfect absorber with that gap, a film's efficiency would be 9.4%. That is as uncertain as the absorption near the edge.", "The shift exceeds the gap that it corrects, so the strength of the absorption near the edge is uncertain. Where that absorption is strong, the index is uncertain too, even at long wavelengths. In a magnet one shift for all transitions is crude, and those within an ion's own shell, which colour many such crystals, are missing. If p, d or f levels of Te form a band edge, spin–orbit coupling mixes them, which can brighten a weak or forbidden transition, though not one that parity forbids."]}, "run_times": {"this_property": ["HSE06 single point with band energies (20 atoms, 30 k-points, bands at 3 k-points, spin-polarised): 9.4 min on 16 vCPUs (AMD EPYC).", "r²SCAN single point with independent-particle optics, 2 runs (20 atoms, 144 k-points, spin-polarised): 3.5 min (1 k-point for the optics, 47 empty bands) and 26 min (84 empty bands) on 16 vCPUs (Intel Xeon).", "Together these used 10 vCPU-hours."]}}